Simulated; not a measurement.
{"formula": "La3Ni3Ga", "space_group": "Cmcm", "property": "optical response and colour of a metal", "method": {"name": "r²SCAN", "program": "dft", "known_error": "In our tests on 21 metals, its reflectance near 633 nm missed the measured one by 4 percentage points in the median, but by 19 to 28 in copper, TiN and AuAl₂, and in an earlier test by 38 in VN."}, "notes": ["The spectrum is that of independent particles, without local fields or spin–orbit coupling. The free electrons' damping isn't calculated, but taken as 0.1 eV. The transitions between bands are smeared by 0.1 eV, and their lifetimes, which would smooth peaks and dips, are left out.", "A reflectance is a flat surface's at normal incidence, and the colour is that of its mirror reflection in daylight. They and ε are means over polarisations. The film is free-standing and has that mean ε, and the sunlight is AM1.5G. The sphere is far smaller than the wavelength, and a value for a range is a mean over photon energy.", "r²SCAN misplaces the f levels of La, so the transitions from or to them are unreliable.", "The lowest plasmon is taken as the first energy at which ε₁ rises through zero with an ε₂ under 2, or under 5 if that zero is sharp. The strongest peak of energy loss can lie far higher. Over 8 eV ε₁ often grazes zero, so the plasmon can be many eV wide, and another zero could have counted. Its energy hasn't been tested against measurement."], "structure": {"cell": {"a": 4.172, "b": 10.425, "c": 13.641}, "sites": [["La", "4c", 0, -0.0003, 0.25], ["La", "8f", 0, 0.2795, 0.104], ["Ni", "4c", 0, 0.6906, 0.25], ["Ni", "8f", 0, 0.4325, 0.5841], ["Ga", "4a", 0, 0, 0]], "relaxed_in": "r²SCAN", "starting_structure": "a calculated one from the Alexandria database"}, "values": {"unscreened_plasma_energy_of_free_electrons_eV": 2.74, "least_unscreened_plasma_energy_over_polarisations_eV": 2.38, "polarisation_of_plasmon_and_onset": "along a", "lowest_plasmon_eV": 12.18, "interband_onset_eV": null, "reflectance_percent": {"450 nm": 57, "550 nm": 57, "633 nm": 59, "650 nm": 59}, "permittivity_at_633_nm": {"ε1": -3.7, "ε2": 21}, "interband_ε2": {"0.5 eV": 90, "0.75 eV": 63, "1 eV": 47, "1.25 eV": 33, "1.5 eV": 26, "2 eV": 21, "3 eV": 13, "5 eV": 5.9}, "plasmonic_quality_−ε1/ε2_at_633_nm": 0.17, "colour_CIELAB": {"L*": 80, "a*": 1, "b*": 0, "C*": 1}, "sunlight_absorbed_by_an_opaque_piece_percent": 38, "daylight_through_a_10_nm_film_percent": 22, "width_of_hyperbolic_range_eV": 0.0, "absorption_of_a_small_sphere_in_water_um2_per_um3": {"400 to 700 nm": 15, "700 to 1350 nm": 4.7}, "mean_interband_ε2_from_800_to_2500_nm": 49}, "ground_state": {"method": "r²SCAN", "program": "dft", "energy_above_hull_meV_per_atom": 18, "magnetic_order": "none"}, "notes_on_the_results": {"notes": ["The free electrons' plasma energy is 2.74 eV (3.2 along a, 2.4 along b and 2.6 along c). The plasmon is given for light polarised along a, where the crystal conducts best. With the transitions between bands, the lowest plasmon lies at 12.18 eV, where that polarisation's ε₁ rises through zero and ε₂, with the free electrons' part, is 0.70.", "For light polarised along a, the ε₂ of the transitions between bands is already over 1 at 0.3 eV, the lowest energy that is looked at, so no onset is given. A clear window, in which it stays under 1 just above the plasmon, is looked for only where the plasmon lies under 5 eV.", "At 633 nm, by axis, ε is −5.2 + 19i along a, 0.88 + 23i along b and −6.9 + 22i along c. Depending on the polarisation, it reflects 59% along a, 55% along b and 62% along c, a contrast of 7 points.", "The absorption of a small sphere of it in water has no strong, clear peak between 0.5 and 5 eV, but rises to 90 μm² per μm³ by 5 eV. The sphere's plasmon needs ε₁ near −3.5 and a small ε₂.", "From 1.74 eV to 2.19 eV, ε₁ is negative for one polarisation and positive for another, and that is the widest of several such stretches. But to count as hyperbolic it has to be larger in size than ε₂ in both, and no such range is 0.05 eV wide. Within that stretch it comes nearest at 1.88 eV, where ε is −5.3 + 20i along a, 1.1 + 23i along b and −6.5 + 24i along c."]}, "run_times": {"this_property": ["r²SCAN single point with independent-particle optics (14 atoms, 288 k-points, 144-point k-mesh for the optics, 289 bands, k·p interpolation between the k-points): 89 s on 16 vCPUs (AMD EPYC)."]}}